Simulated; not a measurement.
{"formula": "KLa(SO4)2·H2O", "space_group": "P3_221", "property": "band gap", "method": {"name": "HSE06, without phonons or spin–orbit coupling, but for the values that name the coupling", "program": "dft"}, "values": {"band_gap_eV": 7.66, "gap_type": "direct", "valence_top_at": "Γ", "conduction_bottom_at": "Γ", "least_direct_gap_eV": 7.66, "band_gap_with_spin_orbit_eV": 7.58}, "structure": {"cell": {"a": 7.206, "c": 13.243}, "sites": [["K", "3a", 0.4488, 0, "2/3"], ["La", "3b", 0.4364, 0, "1/6"], ["H", "6c", 0.041, 0.955, 0.4576], ["S", "6c", 0.0043, 0.4418, 0.592], ["O", "3b", 0.0819, 0, "1/6"], ["O", "6c", 0.1143, 0.6239, 0.6631], ["O", "6c", 0.1197, 0.3689, 0.0102], ["O", "6c", 0.1376, 0.6132, 0.143], ["O", "6c", 0.1601, 0.4138, 0.5305]], "relaxed_in": "r²SCAN", "starting_structure": "a calculated one from the Materials Project"}, "ground_state": {"method": "r²SCAN", "program": "dft", "energy_above_hull_meV_per_atom": 8, "band_gap_eV": 5.32, "magnetic_order": "none"}, "notes_on_the_results": {"notes": ["The gap with spin–orbit coupling is HSE06's, less the 0.08 eV that the coupling takes from the gap in r²SCAN on this structure."], "on_the_method": {"known_error": "In our tests on 19 crystals other than halides to which it gave over 6 eV, HSE06 missed the measured gap, mostly an edge of absorption, by 0.65 eV on average, and was usually too narrow."}}, "run_times": {"this_property": ["HSE06 single point with band energies (45 atoms, 9 k-points, bands at 6 k-points): 81 s on 16 vCPUs (AMD EPYC).", "r²SCAN+SOC single point with band energies (45 atoms, 36 k-points, with a search for the band edges over many further k-points): 2.5 min on 16 vCPUs (AMD EPYC).", "Together these used 61 vCPU-minutes.", "Of these, the runs added for a study of the band edges with spin–orbit coupling (methods run: r²SCAN+SOC) used 40 vCPU-minutes.", "A calculation may also rest on runs that weren't added for it."]}}